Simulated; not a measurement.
{"material": "amorphous La₀.₆Al₀.₄O₁.₅ on SiGe", "family": "amorphous insulators on silicon, germanium and other cubic channels", "design": {"channel": "SiGe", "host": "La", "guest": "Al", "share": 0.4, "nitrogen": 0}, "what": "one cell of amorphous La₀.₆Al₀.₄O₁.₅", "formula": "Al16La24O60", "method": "Quenched from the melt with the learned potential PET-MAD, which also gave the vibrations, and relaxed with its cell in r²SCAN (our DFT code). The gap with vibrations is from one snapshot, so its difference from the gap at rest is noisy. A gap is at Γ. It passes over one filled level for every 20 anions, and up to as many empty ones that are spread over fewer than ten atoms. The optical permittivity is from r²SCAN in VASP.", "check_against_measurements": {"summary": "This method failed its check, against internal photoemission from one group on 12 channels and photoemission from seven groups on silicon. Between channels, a change in the insulator's conduction edge over the channel's valence edge was 0.68 eV off (root mean square), where 0.5 was allowed and predicting no change gives 0.70. A change of insulator was 0.69 eV off for electrons, against 0.64, and 0.87 for holes, against 0.92. Without silica, both were about twice as far off as predicting no change. Against internal photoemission, the conduction edges of insulators other than silica lay 0.5 eV too low on silicon, on average, and 0.5 eV too high on germanium. Barriers for holes were 0.7 eV too high on average, and Al₂O₃'s and HfO₂'s on silicon 0.9 to 2.3 eV too high. Nine of the alloy channels weren't compared, SiGe among them. The channel's gap, which the barrier for electrons subtracts, is unchecked, as are the density, the permittivity and the bonds.", "properties": {}}, "caveats": ["By our own rule, a cell is partly crystallised if its cations' strongest Bragg peak is over half a perfect crystal's. Glassy ones have 0.15 to 0.4 of it, and some lie between.", "The hybrid's gaps of these glasses can miss those of real films by about 2 eV either way. Silica's is 9.9 eV against a measured 8.9 (Afanas'ev and Stesmans, 2000)."], "quench_ps": 13.8, "partly_crystallised": false, "density_g_cm3": 5.019, "optical_permittivity_zz": 3.531, "gap_ev": {"r2scan": 4.129, "hse06": 5.133, "dielectric_dependent_pbe0": 6.164, "dielectric_dependent_pbe0_with_vibrations": 5.976}, "cations": {"Al": {"anions_around": 4.062, "median_bond_angstrom": 1.766}, "La": {"anions_around": 6.667, "median_bond_angstrom": 2.487}}, "largest_force_left_ev_angstrom": 0.016, "structure_from_learned_potential": {"lattice_angstrom": [[11.573, 0.0, 0.0], [0.0, 11.573, 0.0], [0.0, 0.0, 11.573]], "sites_fractional": [["Al", 0.6236, 0.5773, 0.2781], ["Al", 0.0471, 0.0564, 0.557], ["Al", 0.0936, 0.3105, 0.1484], ["La", 0.2024, 0.6752, 0.1129], ["La", 0.0624, 0.0152, 0.8519], ["O", 0.9623, 0.992, 0.67], ["O", 0.1423, 0.7879, 0.6251], ["Al", 0.4366, 0.493, 0.7106], ["O", 0.6257, 0.4262, 0.8721], ["O", 0.0981, 0.4318, 0.5151], ["O", 0.3139, 0.1713, 0.9237], ["O", 0.7269, 0.943, 0.7215], ["O", 0.3756, 0.896, 0.6167], ["Al", 0.739, 0.3585, 0.8016], ["O", 0.9662, 0.5965, 0.7936], ["O", 0.8917, 0.0318, 0.9729], ["O", 0.2821, 0.4475, 0.3805], ["O", 0.9318, 0.746, 0.489], ["La", 0.6978, 0.9784, 0.9146], ["O", 0.4813, 0.8427, 0.127], ["La", 0.372, 0.9449, 0.9778], ["O", 0.7318, 0.8066, 0.0146], ["Al", 0.2244, 0.438, 0.6061], ["O", 0.0295, 0.2259, 0.8296], ["La", 0.8918, 0.5085, 0.2097], ["O", 0.7754, 0.9954, 0.4631], ["La", 0.4653, 0.4771, 0.0236], ["La", 0.793, 0.1121, 0.639], ["O", 0.0158, 0.6773, 0.2234], ["O", 0.9919, 0.8298, 0.8717], ["O", 0.6198, 0.4753, 0.1677], ["O", 0.1584, 0.8779, 0.1011], ["O", 0.3324, 0.6854, 0.9296], ["La", 0.1157, 0.7865, 0.42], ["O", 0.1443, 0.44, 0.7357], ["La", 0.3569, 0.0704, 0.5163], ["La", 0.454, 0.8236, 0.3334], ["La", 0.7375, 0.6102, 0.882], ["O", 0.3423, 0.0746, 0.1444], ["O", 0.5293, 0.9843, 0.4452], ["La", 0.7923, 0.8073, 0.3699], ["O", 0.2805, 0.6948, 0.3275], ["O", 0.1259, 0.5572, 0.9595], ["O", 0.5313, 0.412, 0.6144], ["O", 0.8631, 0.4121, 0.8745], ["Al", 0.2371, 0.8982, 0.6748], ["Al", 0.6051, 0.764, 0.0892], ["La", 0.9388, 0.8206, 0.0702], ["O", 0.2369, 0.3036, 0.1028], ["O", 0.5066, 0.1635, 0.6443], ["La", 0.1758, 0.0299, 0.2362], ["O", 0.2331, 0.8996, 0.8246], ["O", 0.4967, 0.5789, 0.3602], ["Al", 0.3543, 0.5624, 0.3139], ["O", 0.216, 0.2367, 0.3738], ["O", 0.6747, 0.2059, 0.4851], ["O", 0.6817, 0.0953, 0.2702], ["O", 0.8099, 0.2921, 0.1836], ["O", 0.5191, 0.8456, 0.8526], ["La", 0.1757, 0.6537, 0.7893], ["La", 0.8815, 0.2315, 0.9969], ["La", 0.9136, 0.7867, 0.6893], ["O", 0.0156, 0.3839, 0.0376], ["O", 0.7725, 0.3901, 0.6569], ["O", 0.4741, 0.2661, 0.4108], ["O", 0.6232, 0.7484, 0.479], ["Al", 0.6497, 0.0673, 0.4144], ["La", 0.6165, 0.2796, 0.2306], ["La", 0.9732, 0.3614, 0.6677], ["La", 0.8884, 0.1092, 0.3046], ["O", 0.7487, 0.5476, 0.362], ["O", 0.3059, 0.3133, 0.5776], ["O", 0.968, 0.1883, 0.5454], ["O", 0.6518, 0.7171, 0.2255], ["O", 0.3844, 0.4106, 0.8317], ["O", 0.4803, 0.2807, 0.0755], ["O", 0.8939, 0.9269, 0.2356], ["O", 0.0548, 0.3957, 0.2679], ["O", 0.7359, 0.6848, 0.6969], ["Al", 0.3491, 0.204, 0.0722], ["Al", 0.3364, 0.3149, 0.4297], ["Al", 0.5497, 0.2731, 0.5482], ["La", 0.5008, 0.2274, 0.837], ["O", 0.0346, 0.1712, 0.1586], ["O", 0.7295, 0.2074, 0.827], ["O", 0.5096, 0.6227, 0.7517], ["O", 0.3151, 0.5532, 0.6388], ["O", 0.5629, 0.6542, 0.9884], ["O", 0.8835, 0.5967, 0.027], ["Al", 0.9767, 0.5155, 0.9328], ["Al", 0.4702, 0.7056, 0.8738], ["O", 0.5301, 0.0683, 0.9436], ["Al", 0.1413, 0.3734, 0.3843], ["La", 0.673, 0.5579, 0.5543], ["La", 0.5702, 0.8411, 0.6462], ["La", 0.1914, 0.3346, 0.8944], ["O", 0.2902, 0.9341, 0.3738], ["O", 0.1835, 0.0362, 0.6262], ["O", 0.051, 0.9947, 0.4179], ["O", 0.3464, 0.5441, 0.1645]]}, "structure_after_r2scan": {"lattice_angstrom": [[11.91, -0.001, 0.155], [-0.001, 11.393, -0.151], [0.155, -0.151, 11.525]], "sites_fractional": [["Al", 0.6176, 0.5842, 0.281], ["Al", 0.0426, 0.054, 0.555], ["Al", 0.0912, 0.311, 0.1525], ["La", 0.2017, 0.6789, 0.1115], ["La", 0.063, 0.0105, 0.8422], ["O", 0.9576, 0.988, 0.6668], ["O", 0.1384, 0.7819, 0.6187], ["Al", 0.4366, 0.4941, 0.7077], ["O", 0.6301, 0.4206, 0.8782], ["O", 0.1073, 0.4314, 0.5223], ["O", 0.3209, 0.1725, 0.9223], ["O", 0.7192, 0.9503, 0.7175], ["O", 0.3698, 0.8968, 0.6069], ["Al", 0.7452, 0.3499, 0.8134], ["O", 0.9735, 0.5767, 0.7921], ["O", 0.8959, 0.0235, 0.9699], ["O", 0.2831, 0.4496, 0.3762], ["O", 0.9241, 0.7338, 0.4877], ["La", 0.6979, 0.9803, 0.912], ["O", 0.4814, 0.8477, 0.124], ["La", 0.3741, 0.9454, 0.9698], ["O", 0.7309, 0.8061, 0.0143], ["Al", 0.2302, 0.4359, 0.6093], ["O", 0.0389, 0.2256, 0.8372], ["La", 0.8943, 0.5084, 0.2176], ["O", 0.7677, 0.9974, 0.4586], ["La", 0.4691, 0.4793, 0.0243], ["La", 0.7919, 0.1187, 0.6337], ["O", 0.0162, 0.6794, 0.2324], ["O", 0.0036, 0.8168, 0.8662], ["O", 0.6138, 0.4795, 0.1677], ["O", 0.1503, 0.8797, 0.1037], ["O", 0.3371, 0.6915, 0.9264], ["La", 0.1009, 0.7808, 0.4093], ["O", 0.1547, 0.4344, 0.7413], ["La", 0.352, 0.0767, 0.5174], ["La", 0.4443, 0.83, 0.3265], ["La", 0.7416, 0.6061, 0.8966], ["O", 0.3399, 0.0712, 0.1382], ["O", 0.5282, 0.9844, 0.4415], ["La", 0.787, 0.8038, 0.3732], ["O", 0.2715, 0.6996, 0.3217], ["O", 0.1232, 0.5639, 0.9624], ["O", 0.5336, 0.4134, 0.6112], ["O", 0.8633, 0.4068, 0.8874], ["Al", 0.233, 0.8939, 0.6631], ["Al", 0.6048, 0.7692, 0.0904], ["La", 0.9397, 0.8243, 0.0679], ["O", 0.2312, 0.2963, 0.1078], ["O", 0.504, 0.1631, 0.6414], ["La", 0.1769, 0.0386, 0.2384], ["O", 0.2329, 0.8967, 0.8149], ["O", 0.4848, 0.5972, 0.3499], ["Al", 0.3483, 0.5679, 0.3077], ["O", 0.2215, 0.2353, 0.3721], ["O", 0.6704, 0.209, 0.4816], ["O", 0.6809, 0.0959, 0.2654], ["O", 0.8109, 0.2961, 0.1858], ["O", 0.5189, 0.8476, 0.847], ["La", 0.1765, 0.6603, 0.7929], ["La", 0.8908, 0.2268, 0.0004], ["La", 0.9175, 0.7763, 0.6871], ["O", 0.0192, 0.3877, 0.0444], ["O", 0.7795, 0.3716, 0.6667], ["O", 0.4752, 0.2663, 0.4047], ["O", 0.6345, 0.7409, 0.4957], ["Al", 0.6459, 0.0685, 0.4096], ["La", 0.6173, 0.281, 0.2258], ["La", 0.9796, 0.3696, 0.6799], ["La", 0.8824, 0.1098, 0.304], ["O", 0.7393, 0.5496, 0.3605], ["O", 0.3128, 0.3127, 0.5714], ["O", 0.9671, 0.1886, 0.5479], ["O", 0.6468, 0.7259, 0.2283], ["O", 0.3905, 0.4116, 0.8312], ["O", 0.4745, 0.283, 0.0814], ["O", 0.8833, 0.9249, 0.2351], ["O", 0.0545, 0.3943, 0.278], ["O", 0.7506, 0.6715, 0.7129], ["Al", 0.3482, 0.2047, 0.0734], ["Al", 0.3402, 0.3176, 0.4216], ["Al", 0.5458, 0.2726, 0.5437], ["La", 0.5047, 0.2288, 0.8362], ["O", 0.0301, 0.1711, 0.1613], ["O", 0.7354, 0.1978, 0.8375], ["O", 0.5147, 0.6212, 0.7456], ["O", 0.317, 0.5538, 0.6433], ["O", 0.5622, 0.6587, 0.9863], ["O", 0.8882, 0.5998, 0.0344], ["Al", 0.9799, 0.5145, 0.9389], ["Al", 0.4745, 0.7051, 0.87], ["O", 0.5316, 0.0697, 0.9416], ["Al", 0.146, 0.3733, 0.3871], ["La", 0.6801, 0.5557, 0.5683], ["La", 0.5623, 0.8563, 0.6416], ["La", 0.1985, 0.3347, 0.8986], ["O", 0.2915, 0.9475, 0.3693], ["O", 0.1757, 0.0335, 0.6216], ["O", 0.0464, 0.9911, 0.4133], ["O", 0.3393, 0.5436, 0.1583]]}, "run_times": ["r²SCAN and HSE06 on the channel's crystal in our DFT code (8 atoms): 40 s on 16 vCPUs (AMD EPYC).", "melt, quench and vibrations of the glass with PET-MAD, 6 runs (100 atoms): 806 to 864 s each on 4 vCPUs (Intel Xeon).", "r²SCAN relaxation of the glass in our DFT code, 6 runs (100 atoms): 93 to 363 s each on 16 vCPUs (AMD EPYC, Intel Xeon).", "levels of the glass in our DFT code, once with HSE06 and twice with dielectric-dependent PBE0, 6 runs (100 atoms): 216 to 385 s each on 16 vCPUs (AMD EPYC).", "melt and quench of the insulator on the channel with PET-MAD, 10 runs (224 atoms): 585 to 1,406 s each on 16 vCPUs (AMD EPYC, Intel Xeon).", "r²SCAN relaxation of the stack in our DFT code, 10 runs (224 atoms): 235 to 624 s each on 16 vCPUs (AMD EPYC, Intel Xeon)."]}